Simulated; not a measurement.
{"formula": "LaNiPtSb2", "space_group": "P4/nmm", "property": "Mössbauer parameters", "of": {"nucleus": "121Sb"}, "method": {"name": "r²SCAN", "program": "dft", "known_error": "In our tests its isomer shifts missed 16 measured ones by 0.5 mm/s on average, and its quadrupole couplings missed 83 measured ones of various elements, three of them Sb's, by 10% in the median."}, "notes": ["The parameters are for atoms at rest. Velocities are for the γ ray of 37.13 keV. The coupling is eQVzz, for the ground level's tabulated quadrupole moment Q of −543 mb (Stone, IAEA, INDC(NDS)-0833, 2021). A site's number counts its element's sites in the structure's order.", "The isomer shift is against InSb, from the density at the nucleus by a straight line that is fitted to the measured shifts of 16 sites. In our tests that line put InSb itself at +0.47 mm/s, and not at zero. How well it ranks similar crystals hasn't been tested.", "Spin–orbit coupling is left out, which can move the gradients at and beside Pt and Sb. In our tests it moved some heavy elements' by next to nothing, and Bi's in Bi₂Se₃ by over half."], "values": {"sites": {"Sb1": {"isomer_shift_mm_per_s": 0.24, "quadrupole_coupling_mm_per_s": 7.63, "Vzz_1e21_V_per_m2": -17.4, "asymmetry": 0, "Vzz_axis": "along c"}, "Sb2": {"isomer_shift_mm_per_s": 1.88, "quadrupole_coupling_mm_per_s": 1.44, "Vzz_1e21_V_per_m2": -3.28, "asymmetry": 0, "Vzz_axis": "along c (towards a neighbouring Ni)"}}, "mean_isomer_shift_mm_per_s": 1.06}, "structure": {"origin_choice": 2, "cell": {"a": 4.636, "c": 9.979}, "sites": [["La", "2c", 0.25, 0.25, 0.246], ["Ni", "2c", 0.25, 0.25, 0.6114], ["Pt", "2a", 0.75, 0.25, 0], ["Sb", "2b", 0.75, 0.25, 0.5], ["Sb", "2c", 0.25, 0.25, 0.8612]], "relaxed_in": "r²SCAN", "starting_structure": "a calculated one from the Open Quantum Materials Database"}, "ground_state": {"method": "r²SCAN", "program": "dft", "energy_above_hull_meV_per_atom": 44, "magnetic_order": "none"}, "notes_on_the_results": {"notes": ["By Löwdin's projections, Sb1's valence shell holds 1.64 s and 3.55 p electrons, of which the p orbital along the axis of Vzz holds 1.31 electrons, and the two across it 1.12 each on average; Sb2's valence shell holds 1.56 s and 3.56 p electrons, of which the p orbital along the axis of Vzz holds 1.19 electrons, and the two across it 1.18 each on average. These counts move charge from anions to cations, so they compare only between sites with like neighbours, and to about 0.03 electron. In our tests an imbalance of under 0.2 electron followed the gradient poorly. In a few test crystals an s electron was worth about −19 mm/s of shift, and a p electron +1."]}, "run_times": {"this_property": ["r²SCAN single point with electric field gradients, 2 runs (10 atoms): 11 s (968 k-points) and 23 s (1,960 k-points) on 16 vCPUs (AMD EPYC).", "r²SCAN single point (10 atoms, 432 k-points): 36 s on 4 vCPUs (AMD EPYC).", "Together these used 11 vCPU-minutes."]}}